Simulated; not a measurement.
{"formula": "MgTi2O4", "space_group": "Imma", "property": "orbital make-up of the electronic states", "method": {"name": "r²SCAN+U (U = 1.4 eV on Ti), with Löwdin's projections of the states", "program": "our DFT code", "known_error": "In our tests on eleven compounds of Cr to Ni, VASP's U, which acts on other orbitals than our DFT code's, gave the d states 1 to 9 points more of the valence edge, in one made the lowest empty state another band's, and moved the d states' centre up by up to 0.4 eV and the anion's p down by up to 0.6 in the five where those were compared, while another choice of orbitals often changes a share by 10 to 60% of itself."}, "notes": ["Our DFT code projects the states on free atoms' orbitals, made orthogonal by Löwdin's method, and our own script averages over energy, so counts and shares are approximate.", "A shell's centre is the mean energy of the middle 80% of its filled states, over all its element's atoms, and its marks are the means around their 10% and 90% points. Its count includes its share of the bonds, so a formally empty shell has one too.", "What a shell has below the lowest energy that is counted, as in the 2s bands of N, O and F, is left out, so its count can be short.", "Energies are from the valence-band top, and states are counted down to −12 eV. A shell may have gaps between its marks, so its centre is a mean and needn't be a level. Weight in a distant band can pull a mark far out, and the centre too.", "The U lowers the filled states of the shell that it acts on and raises the empty ones, so these figures depend on its size.", "The shares of the highest filled and the lowest empty state are means over any states that are degenerate with them. Those within 0.3 eV can differ, since a flatter band nearby can outweigh that state.", "The rest of the states lies in shells that aren't named, such as most elements' outer s, or in no orbital, as between the atoms. Most metals' empty p shells aren't projected on, so their neighbours' counts and shares take in part of that weight.", "The remaining notes are on the crystal's structure and ground state.", "r²SCAN+U can choose the wrong magnetic order, or give one to a crystal that really has none.", "A U can give moments to a compound with one d electron that really has none, as it does the metal SrVO₃, and VO₂, whose ions really pair."], "caution": "The crystal's structure or ground state is in some doubt; see the notes after the results.", "values": {"filled_shells": {"Ti 3d": {"electrons_per_atom": 2.2, "centre_eV": -3.6, "lower_mark_eV": -6.7, "upper_mark_eV": -0.2}, "O 2p": {"electrons_per_atom": 5.1, "centre_eV": -5.23, "lower_mark_eV": -6.8, "upper_mark_eV": -3.9}}, "shares_within_0.3_eV_of_the_valence_band_top_percent": {"Ti 3d": 81, "O 2p": 17, "the rest": 2}, "shares_within_0.3_eV_of_the_conduction_band_bottom_percent": {"Ti 3d": 90, "O 2p": 6, "the rest": 4}, "shares_of_the_highest_filled_state_percent": {"Ti 3d": 81, "O 2p": 18, "the rest": 1}, "shares_of_the_lowest_empty_state_percent": {"Ti 3d": 94, "O 2p": 4, "the rest": 3}}, "structure": {"cell": {"a": 5.938, "b": 6.004, "c": 8.706}, "sites": [["Mg", "4a", 0, 0, 0], ["Ti", "4c", 0.25, 0.25, 0.25], ["Ti", "4e", 0, 0.25, 0.6215], ["O", "8h", 0, 0.0031, 0.2389], ["O", "8i", 0.2435, 0.25, 0.0207]], "relaxed_in": "r²SCAN+U (U = 1.4 eV on Ti)", "starting_structure": "a calculated one from the Materials Project"}, "ground_state": {"method": "r²SCAN+U", "program": "our DFT code", "energy_above_hull_meV_per_atom": 60, "magnetic_order": "antiferromagnetic"}, "notes_on_the_results": {"notes": ["The remaining notes are on the crystal's structure and ground state.", "The crystal lies 60 meV per atom above another structure of this formula, one from the Materials Project in space group P4_1.", "The electrons with a U may settle in several states, and this is the lowest that a search found in this cell."]}, "run_times": {"this_property": ["Our DFT code, r²SCAN+U single point with density of states (14 atoms, 6×6×6 k-mesh, 13×13×13 k-mesh for the density of states, spin-polarised): 2.2 min on 16 vCPUs (AMD EPYC)."]}}